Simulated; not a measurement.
{"formula": "CaB2S3O13", "space_group": "P2_1/m", "property": "Seebeck coefficient against doping and temperature", "of": {"carriers": "holes"}, "method": {"name": "Boltzmann equation at a constant relaxation time, on HSE06's bands with spin–orbit coupling, as our own script fitted them to its levels and r²SCAN's", "program": "The DFT code and BoltzTraP2 26.3.1", "known_error": "In our only tests with gaps over 1 eV in r²SCAN, on three oxides and TiCoSb, whose gaps reach 2.2 eV, it fell short of all 14 measured coefficients, typically by a third. Our checks add no k-points between the lines that a note describes, so a value can occasionally be off by several times what they show, above all where many bands cross near an edge, as in a supercell."}, "notes": ["Each mass is that of one parabolic band with as many holes and the same conductivity or Seebeck coefficient.", "The values without an axis are for grains of all orientations side by side. In so low a symmetry the axes are the conductivity's principal ones, which are found anew at each doping and temperature.", "While one sign of carrier conducts, the coefficient depends on how the relaxation time changes with energy, and not on its length. The second set of values has scattering in proportion to the density of states, which in doped crystals missed measurements by more, nearly always falling short, and sometimes had the wrong sign.", "The highest power factor is sought among the dopings of 10¹⁷ to 10²¹ per cm³ that give the coefficient the carriers' own sign, and leave the Fermi level within 0.5 eV of the gap.", "Doping only moves the Fermi level in the static crystal's bands, which is crude at 10²¹ per cm³. Phonon drag and polarons are left out, and whether the crystal can be so doped or so heated isn't calculated.", "The remaining notes are on the crystal's structure and ground state.", "The gap in r²SCAN is typically 20 to 30% too narrow, by our tests."], "caution": "Some of these results are doubtful; see the notes after them.", "structure": {"cell": {"a": 4.422, "b": 11.811, "c": 8.576, "beta": 106.45}, "sites": [["Ca", "2e", 0.2092, 0.25, 0.0853], ["B", "4f", 0.1314, 0.1449, 0.6682], ["S", "2e", 0.7895, 0.25, 0.399], ["S", "4f", 0.2931, 0.556, 0.1908], ["O", "2e", 0.1374, 0.25, 0.7479], ["O", "2e", 0.46, 0.25, 0.3888], ["O", "2e", 0.8328, 0.25, 0.2377], ["O", "4f", -0.0042, 0.0526, 0.7457], ["O", "4f", 0.0461, 0.6475, 0.5075], ["O", "4f", 0.2428, 0.6335, 0.0559], ["O", "4f", 0.3585, 0.0587, 0.1558], ["O", "4f", 0.4485, 0.1011, 0.6648]], "relaxed_in": "r²SCAN", "starting_structure": "a guess, made by putting other elements into another crystal's structure, and relaxing or resizing it with learned potentials"}, "values": {"net_doping_per_cm3": [1e+18, 1e+19, 1e+20, 1e+21], "seebeck_coefficient_microvolt_per_K": {"300 K": [756, 558, 360, 166], "600 K": [822, 624, 426, 229], "900 K": [858, 660, 461, 264]}, "seebeck_coefficient_with_scattering_by_density_of_states_microvolt_per_K": {"300 K": [706, 508, 313, 137], "600 K": [800, 602, 404, 212], "900 K": [846, 647, 449, 253]}, "seebeck_coefficient_by_axis_microvolt_per_K": {"best conducting": {"300 K": [762, 564, 366, null], "600 K": [null, null, null, null], "900 K": [null, null, null, null]}, "second": {"300 K": [725, 527, 330, 144], "600 K": [873, 675, 478, 294], "900 K": [922, 724, 526, 328]}, "third": {"300 K": [790, 592, 398, 230], "600 K": [847, 649, 449, 242], "900 K": [854, 656, 457, 258]}}, "conductivity_over_relaxation_time_1e18_per_ohm_m_s": {"300 K": [0.0032, 0.032, 0.32, 2.8], "600 K": [0.0022, 0.022, 0.21, null], "900 K": [null, null, null, null]}, "conductivity_over_relaxation_time_by_axis_1e18_per_ohm_m_s": {"best conducting": {"300 K": [0.0073, 0.073, 0.72, null], "600 K": [null, null, null, null], "900 K": [null, null, null, null]}, "second": {"300 K": [0.0019, 0.019, 0.19, 1.4], "600 K": [0.0014, 0.014, 0.14, 1.3], "900 K": [0.0014, 0.014, 0.14, 1.5]}, "third": {"300 K": [0.00041, 0.0041, 0.04, 0.35], "600 K": [0.00041, 0.0041, 0.041, 0.38], "900 K": [0.00034, 0.0034, 0.033, 0.31]}}, "fermi_level_below_the_valence_band_top_eV": {"300 K": [-0.17, -0.11, -0.05, 0.02], "600 K": [-0.4, -0.28, -0.16, -0.03], "900 K": [-0.64, -0.46, -0.28, -0.1]}, "conductivity_mass_in_electron_masses": {"300 K": [8.7, 8.8, 8.9, 10], "600 K": [13, 13, 13, null], "900 K": [null, null, null, null]}, "seebeck_mass_in_electron_masses": {"300 K": [7.6, 7.6, 7.6, 7.1], "600 K": [6.4, 6.4, 6.4, 6.1], "900 K": [5.6, 5.6, 5.6, 5.5]}, "highest_power_factor_over_relaxation_time_1e10_W_per_m_K2_s": {"300 K": 7.8, "600 K": null, "900 K": null}, "doping_at_that_power_factor_per_cm3": {"300 K": 8e+20, "600 K": null, "900 K": null}, "seebeck_coefficient_at_that_power_factor_microvolt_per_K": {"300 K": 185, "600 K": null, "900 K": null}, "gap_of_these_bands_eV": 8.57}, "ground_state": {"method": "r²SCAN", "program": "dft", "energy_above_hull_meV_per_atom": 0, "magnetic_order": "none"}, "notes_on_the_results": {"notes": ["The holes are so heavy that they may hop rather than move in bands, which the calculation assumes.", "The bands are r²SCAN's, corrected by a fit to HSE06's own levels at 49 k-points. Near the edges the fit misses a point that is left out of it by about 12 meV, on average.", "The bands have a gap of 8.57 eV, against a gap of 7.31 eV in r²SCAN with spin–orbit coupling.", "Within 0.3 eV of their top, the valence bands have maxima at the zone-boundary point k = (0.5, 0, −0.5) (one valley), at the zone-boundary point k = (0.5, 0.5, 0) (one valley, 0.08 eV lower), at the zone-boundary point k = (0.5, 0, 0) (one valley, 0.11 eV lower), at the zone-boundary point k = (0.5, 0, 0) (one valley, 0.13 eV lower) and further off at other points. Here k is in the reciprocal axes of the conventional cell. Valleys with a barrier of under 15 meV between them count as one. Where two bands cross, the interpolation can make the crossing look like a valley.", "The sums count the calculated bands' states within 1.2 eV of the band edges, with BoltzTraP2's limit on the Fermi function's argument (fd._FD_XMAX) set to 60. For the second set, our script finds the mean squared velocity at each energy in bins of 0.005 meV, on up to eight randomly shifted k-meshes.", "BoltzTraP2 interpolated the bands from 567 k-points that symmetry leaves distinct, and misses further points near the edges by about 1 meV. The crystal's lattice planes lie up to 11.8 Å apart, so each k-point near a band edge was put on a line of 16 across the zone, at right angles to those planes. As a check, the sums were repeated with lines of half as many, and with a Fourier series that is smoother from one line to the next, each time with other random shifts. That changes the given tables of Seebeck coefficients and conductivities by 5% or less, with a coefficient's size taken as at least 86 μV/K and at most 500. Any that it changes by over 5%, or doesn't give, is null, as is an axis's coefficient wherever its conductivity is. So is any mass or power factor that rests on one, or itself changes by over 10%, or whose best doping isn't settled."]}, "run_times": {"this_property": ["r²SCAN+SOC single point with band energies, 6 runs (38 atoms, 20 k-points): from 45 s (bands at 7 k-points) to 99 s (bands at 37 k-points) on 16 vCPUs (Intel Xeon), summing to 7.1 min.", "Gaussian-process model of a hybrid's correction to the bands, 4 runs: 1 to 2 s each on 4 vCPUs (AMD EPYC), summing to 6 s.", "HSE06+SOC single point with band energies, 7 runs (38 atoms, 12 k-points, bands at 6 k-points, light settings): 2.1 to 3.7 min each on 32 vCPUs (Intel Xeon), summing to 20 min.", "r²SCAN+SOC single point with band energies, 8 runs (38 atoms, 20 k-points): from 2.6 min (bands at 59 k-points) to 7.9 min (bands at 58 k-points) on 16 vCPUs (Intel Xeon), summing to 28 min.", "BoltzTraP2, band interpolation and Boltzmann transport, 3 runs (38 atoms): from 47 s (24 bands, 313 irreducible k-points) to 60 s (25 bands, 567 irreducible k-points) on 4 vCPUs (AMD EPYC), summing to 2.6 min.", "BoltzTraP2, band interpolation and search for valleys (38 atoms, 25 bands, 108 irreducible k-points): 4 s on 4 vCPUs (AMD EPYC).", "Together these used 20 vCPU-hours."]}}